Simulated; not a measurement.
{"formula": "CrF3", "space_group": "R-3", "property": "refractive index and optical absorption", "method": {"name": "r²SCAN+U+rVV10 by independent particles, moved to HSE06's gap, without excitons, local fields, phonons or spin–orbit coupling", "program": "dft", "known_error": "We have no test on magnets, and in our tests on 54 other crystals with direct gaps over 1.2 eV, it missed the refractive index measured below the gap by 3% on average."}, "notes": ["In a magnet one shift for all transitions is crude, and those within an ion's own shell, which colour many such crystals, are missing. Local fields would lower the index and the absorption most for light polarised perpendicular to its layers. In our tests on four layered semiconductors, that index less the one within the layers was 0.2 to 0.6 too high, so a large birefringence may be half the real one, and a small one many times too small or of the wrong sign.", "The onsets share the error of HSE06's gap. In our tests on 44 magnetic insulators of 3d metals, HSE06 missed the measured gap, mostly an edge of absorption, by 0.7 eV on average, and was usually too wide.", "Coordinates of k are in the reciprocal axes of the conventional cell.", "The remaining notes are on the crystal's structure and ground state.", "In our tests on five chlorides and bromides, the gap in r²SCAN with a U was up to 1.5 eV too narrow. We have tested no fluoride, whose gap may be several eV too narrow.", "r²SCAN+U+rVV10 can choose the wrong magnetic order, or give one to a crystal that really has none."], "caution": "The crystal's structure or ground state is in some doubt; see the notes after the results.", "values": {"refractive_index_at_long_wavelengths": 1.56, "electronic_permittivity": 2.44, "refractive_index_at_589_nm": 1.58, "refractive_index_at_589_nm_by_polarisation": {"across c": 1.6, "along c": 1.52}, "birefringence_at_long_wavelengths": 0.077, "birefringence_at_589_nm": 0.081, "abbe_number": 56, "onset_of_direct_absorption_at_1_per_μm_eV": 5.44, "onset_above_band_gap_eV": 0.03, "onset_of_direct_absorption_at_10_per_μm_eV": 6.2, "direct_absorption_at_589_nm_per_μm": 0, "efficiency_of_an_ideal_solar_cell_0.5_μm_thick_by_direct_absorption_percent": 0.0}, "measured": ["Measured on CrF3 (R-3c): refractive index 1.582 (at 589 nm, along c).", "Measured on CrF3 (R-3c): refractive index 1.568 (at 589 nm, in the basal plane).", "Measured on CrF3 (R-3c): refractive index 1.582 (at 589 nm, greatest principal value)."], "structure": {"cell": {"a": 5.105, "c": 13.183}, "sites": [["Cr", "6c", 0, 0, 0.1672], ["F", "18f", 0.0008, 0.362, 0.5764]], "relaxed_in": "r²SCAN+U+rVV10 (U = 1 eV on Cr)", "starting_structure": "a calculated one from the Open Quantum Materials Database"}, "ground_state": {"method": "r²SCAN+U+rVV10", "program": "dft", "energy_above_hull_meV_per_atom": 101, "magnetic_order": "ferromagnetic", "kind_of_order_is_decided_in_this_method": false}, "notes_on_the_results": {"notes": ["Every transition is moved up by 1.80 eV, which makes the least direct gap 5.43 eV, as in HSE06. The band gap in HSE06 is 5.41 eV, and without phonons nothing is absorbed between the two.", "The transition across r²SCAN+U+rVV10's least direct gap, at a point near k = (0.69, −0.34, 0.02), is weak: its Kane energy 2|p|²/m is 0.02 eV, as a mean over polarisations (0.00 across c and 0.05 along c). No transition at that point up to 3.0 eV higher has a mean Kane energy of 1 eV.", "The polarisations' onsets lie close together: their spread, from where one reaches 1 per μm to where all do, is 0.03 eV.", "Up to 12 eV, the mean ε₂, smoothed by 0.1 eV, has peaks of 0.44 at 6.2 eV, 4.6 at 9.1 eV, 4.4 at 10.4 eV and 2.3 at 11.6 eV.", "The remaining notes are on the crystal's structure and ground state.", "The crystal lies 101 meV per atom above another structure of this formula, a measured one (COD 2102652) in space group R-3c.", "The magnetic order is undecided, since the lowest states are too close to rank with confidence."]}, "run_times": {"this_property": ["HSE06 single point with band energies (8 atoms, 4×4×4 k-mesh, bands at 2 k-points, spin-polarised): 22 s on 16 vCPUs (AMD EPYC).", "r²SCAN+U+rVV10 single point with independent-particle optics (8 atoms, 8×8×8 k-mesh, 71 bands, k·p interpolation between the k-points, spin-polarised): 27 s on 16 vCPUs (Intel Xeon).", "r²SCAN+U+rVV10 single point with independent-particle optics (8 atoms, 8×8×8 k-mesh, 1 k-point for the optics, 24 empty bands, spin-polarised): 21 s on 16 vCPUs (Intel Xeon).", "Together these used 19 vCPU-minutes."]}}